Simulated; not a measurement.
{"formula": "WMo2", "space_group": "Cmcm", "property": "orbital make-up of the electronic states", "method": {"name": "r²SCAN, with Löwdin's projections of the states", "program": "our DFT code", "known_error": "In our tests on 61 crystals, our DFT code and VASP agreed within 0.05 eV on a centre and 1 point on a share nine times in ten, but another choice of orbitals often changes a share by 10 to 60% of itself, and typically moves a centre by 0.1 eV, or by 0.3 for an early metal's d and 0.7 for a metal's p."}, "notes": ["Our DFT code projects the states on free atoms' orbitals, made orthogonal by Löwdin's method, and our own script averages over energy, so counts and shares are approximate.", "A shell's centre is the mean energy of the middle 80% of its filled states, over all its element's atoms, and its marks are the means around their 10% and 90% points. Its count includes its share of the bonds, so a formally empty shell has one too.", "Energies are from the Fermi level, and states are counted down to −17 eV. A shell may have gaps between its marks, so its centre is a mean and needn't be a level. Weight in a distant band can pull a mark far out, and the centre too.", "Densities of states are of both spins, and are converged to about 5%, except beside narrow peaks and in dips. Those at the Fermi level are averaged over about 0.1 eV, so beside a steep edge they take in its tail.", "The rest of the states lies in shells that aren't named, such as most elements' outer s, or in no orbital, as between the atoms. Most metals' empty p shells aren't projected on, so their neighbours' counts and shares take in part of that weight.", "These states are calculated without spin–orbit coupling, which would split W 5d."], "values": {"filled_shells": {"W 5d": {"electrons_per_atom": 4.8, "centre_eV": -3.12, "lower_mark_eV": -5.0, "upper_mark_eV": -1.2}, "Mo 4d": {"electrons_per_atom": 5.2, "centre_eV": -3.04, "lower_mark_eV": -5.0, "upper_mark_eV": -1.2}}, "states_at_the_fermi_level_per_eV_per_atom": 0.48, "mean_states_per_eV_per_atom_in_ranges_from_the_fermi_level": {"−1.5 to 0 eV": 0.52, "−0.3 to 0 eV": 0.46, "0 to 0.3 eV": 0.56, "0 to 1.5 eV": 0.84}, "shares_at_the_fermi_level_percent": {"Mo 4d": 62, "W 5d": 24, "the rest": 14}, "states_at_the_fermi_level_per_eV_per_atom_of_its_element": {"W 5d": 0.34, "Mo 4d": 0.44}}, "structure": {"cell": {"a": 3.157, "b": 13.389, "c": 4.465}, "sites": [["W", "4c", 0, 0.0834, 0.25], ["Mo", "4c", 0, 0.4167, 0.25], ["Mo", "4c", 0, 0.7498, 0.25]], "relaxed_in": "r²SCAN", "starting_structure": "a calculated one from the Alexandria database"}, "ground_state": {"method": "r²SCAN", "program": "our DFT code", "energy_above_hull_meV_per_atom": 7, "magnetic_order": "none"}, "notes_on_the_results": {"notes": ["Within 1.5 eV of the Fermi level the density of states, per eV and atom and averaged over about 0.1 eV, is highest (1.14) at the upper end of that range. Within 1.5 eV of the Fermi level it is lowest (0.41) at −0.60 eV."]}, "run_times": {"this_property": ["Our DFT code, r²SCAN single point with density of states (6 atoms, 1,152 k-points, 6,615-point k-mesh for the density of states): 18 s on 16 vCPUs (AMD EPYC)."]}}